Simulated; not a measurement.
{"formula": "PbO2", "space_group": "Pbcn", "property": "optical response and colour of a metal", "method": {"name": "r²SCAN", "program": "dft", "known_error": "In our tests on 21 metals, its reflectance near 633 nm missed the measured one by 4 percentage points in the median, but by 19 to 28 in copper, TiN and AuAl₂, and in an earlier test by 38 in VN."}, "notes": ["The spectrum is that of independent particles, without local fields or spin–orbit coupling. The free electrons' damping isn't calculated, but taken as 0.1 eV. The transitions between bands are smeared by 0.1 eV, and their lifetimes, which would smooth peaks and dips, are left out.", "A reflectance is a flat surface's at normal incidence, and the colour is that of its mirror reflection in daylight. They and ε are means over polarisations. The film is free-standing and has that mean ε, and the sunlight is AM1.5G. The sphere is far smaller than the wavelength, and a value for a range is a mean over photon energy."], "caution": "Some of these results are doubtful; see the notes after them.", "values": {"unscreened_plasma_energy_of_free_electrons_eV": null, "polarisation_of_plasmon_and_onset": "none, as they are those of the mean ε", "lowest_plasmon_eV": null, "interband_onset_eV": null, "reflectance_percent": {"450 nm": 21, "550 nm": 21, "633 nm": 21, "650 nm": 21}, "permittivity_at_633_nm": {"ε1": 6.3, "ε2": 2.9}, "interband_ε2": {"0.5 eV": 2.6, "0.75 eV": 2.4, "1 eV": 2.1, "1.25 eV": 2.5, "1.5 eV": 2.8, "2 eV": 2.9, "3 eV": 3.3, "5 eV": 5.2}, "colour_CIELAB": {"L*": 53, "a*": 0, "b*": 0, "C*": 0}, "sunlight_absorbed_by_an_opaque_piece_percent": 78, "daylight_through_a_10_nm_film_percent": 70, "width_of_hyperbolic_range_eV": 0.0, "absorption_of_a_small_sphere_in_water_um2_per_um3": {"400 to 700 nm": 7.8, "700 to 1350 nm": 3.3}, "mean_interband_ε2_from_800_to_2500_nm": 2.4}, "structure": {"cell": {"a": 5.045, "b": 5.949, "c": 5.478}, "sites": [["Pb", "4c", 0, 0.1791, 0.25], ["O", "8d", 0.2324, 0.0957, 0.5722]], "relaxed_in": "r²SCAN", "starting_structure": "a measured one from the Crystallography Open Database"}, "ground_state": {"method": "r²SCAN", "program": "dft", "energy_above_hull_meV_per_atom": 0, "magnetic_order": "none"}, "notes_on_the_results": {"notes": ["In this method it is a semimetal, whose few free carriers depend on how the Fermi level is smeared. Their plasma energy comes out about 0.3 eV, which is too rough to count as a value, and the plasmon gets none either.", "Up to 8 eV, the mean ε₂ of the transitions between bands has a local peak of 5.2 at 5.0 eV. It is already over 1 at 0.3 eV, the lowest energy that is looked at, so no onset is given.", "The absorption of a small sphere of it in water has no strong, clear peak between 0.5 and 5 eV, but rises to 40 μm² per μm³ by 5 eV. The sphere's plasmon needs ε₁ near −3.5 and a small ε₂.", "The remaining notes are on the crystal's structure and ground state.", "The ground state's bands, in r²SCAN, touch or overlap only slightly, and that functional can close a real gap."]}, "run_times": {"this_property": ["r²SCAN single point with independent-particle optics (12 atoms, 360 k-points, 52 empty bands): 25 min on 4 vCPUs (AMD EPYC)."]}}